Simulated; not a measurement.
{"series": "Core levels of the products of the adsorption of NF3 on monoclinic ZrO₂(-111)", "what_changes": "how the surface is ended", "about": "These values are gathered from the members' own records, and the series may have further members that aren't given here. A pair of members is compared in the methods that have both. The methods disagree on it if two put it in opposite orders, each by more than any stated margin, and it's otherwise too close to tell if one is within that margin. Signs are counted likewise. A percentage is null where the mean size is within the margin. Agreement between methods doesn't show that they're right.", "quantities": [{"quantity": "F 1s binding energy from the clean face's vacuum level, in eV", "methods_and_checks": ["Plane-wave PAW DFT in VASP 6.6.1, as the difference of total energies with and without a core hole, corrected on a surface for the hole's periodic images. Each functional takes the same structure, which r²SCAN+rVV10 in our DFT code relaxed, mostly from a learned potential's proposal. Each element's binding energies are tied to one measured line, so the functionals' agreement on their size shows little, and it's their changes between members that test them. The runs have a frozen core, and on our test molecules r²SCAN's 2p shifts of Al, Si, P and S were on average 6 to 7% larger than all-electron PySCF's, by up to 0.6 eV, and some metals' were off by as large a share or more. A small shift whose initial- and final-state parts nearly cancel can be off by a larger one. A member with unlike atoms of an element gives the sort that its note names. Unless the quantity names an element, that atom can be of another element from one member to the next, as the one that binds comes first. Outside metals each face has its own zero, its vacuum level, so a change of binding energy between faces includes that of their potentials, and spectra wouldn't show it as it stands. Members can differ in their site and coverage, and their own records have the known errors."], "members": [{"member": "bare monoclinic ZrO₂(-111)", "note": "1s of F, bonded to 2 Zr of the surface; its sort is unchecked against measurements", "r²SCAN": 690.09, "HSE06": 690.11, "PBEsol": 690.05}, {"member": "hydroxylated monoclinic ZrO₂(-111), with 4.5 bridging OH per nm²", "note": "1s of F, bonded to Zr of the surface; the mean of 2 at 688.52 and 1 at 688.76 in r²SCAN; its own record has a doubt; its sort is unchecked against measurements. At least one line's energy was slow to settle, probably as electrons drifted into a level that the hole pulls down, so every functional's value may include some or all of that transfer.", "r²SCAN": 688.6, "HSE06": 688.57, "PBEsol": 688.65}], "agreement": {"margin": 0.1, "all methods": {"on_each_member's_sign": {"agree": 2, "disagree": 0}, "on_each_pair's_order": {"agree": 1, "disagree": 0}}, "HSE06 against r²SCAN": {"on_each_member's_sign": {"agree": 2, "disagree": 0}, "on_each_pair's_order": {"agree": 1, "disagree": 0}, "mean_difference": -0.005, "mean_absolute_difference_as_percent_of_the_mean_size": 0.0, "mean_absolute_difference_in_changes_between_members_as_percent_of_their_mean_size": 3.4}, "PBEsol against r²SCAN": {"on_each_member's_sign": {"agree": 2, "disagree": 0}, "on_each_pair's_order": {"agree": 1, "disagree": 0}, "mean_difference": 0.005, "mean_absolute_difference_as_percent_of_the_mean_size": 0.0, "mean_absolute_difference_in_changes_between_members_as_percent_of_their_mean_size": 6.0}}}, {"quantity": "shift from free NF3's F bonded to N, in eV", "methods_and_checks": ["Plane-wave PAW DFT in VASP 6.6.1, as the difference of total energies with and without a core hole, corrected on a surface for the hole's periodic images. Each functional takes the same structure, which r²SCAN+rVV10 in our DFT code relaxed, mostly from a learned potential's proposal. Each element's binding energies are tied to one measured line, so the functionals' agreement on their size shows little, and it's their changes between members that test them. The runs have a frozen core, and on our test molecules r²SCAN's 2p shifts of Al, Si, P and S were on average 6 to 7% larger than all-electron PySCF's, by up to 0.6 eV, and some metals' were off by as large a share or more. A small shift whose initial- and final-state parts nearly cancel can be off by a larger one. A member with unlike atoms of an element gives the sort that its note names. Unless the quantity names an element, that atom can be of another element from one member to the next, as the one that binds comes first. Outside metals each face has its own zero, its vacuum level, so a change of binding energy between faces includes that of their potentials, and spectra wouldn't show it as it stands. Members can differ in their site and coverage, and their own records have the known errors."], "members": [{"member": "bare monoclinic ZrO₂(-111)", "note": "1s of F, bonded to 2 Zr of the surface; counted from free NF3's F bonded to N; its sort is unchecked against measurements", "r²SCAN": -4.71, "HSE06": -4.74, "PBEsol": -4.72}, {"member": "hydroxylated monoclinic ZrO₂(-111), with 4.5 bridging OH per nm²", "note": "1s of F, bonded to Zr of the surface; the mean of 2 at -6.28 and 1 at -6.04 in r²SCAN; counted from free NF3's F bonded to N; its own record has a doubt; its sort is unchecked against measurements. At least one line's energy was slow to settle, probably as electrons drifted into a level that the hole pulls down, so every functional's value may include some or all of that transfer.", "r²SCAN": -6.2, "HSE06": -6.28, "PBEsol": -6.12}], "agreement": {"margin": 0.1, "all methods": {"on_each_member's_sign": {"agree": 2, "disagree": 0}, "on_each_pair's_order": {"agree": 1, "disagree": 0}}, "HSE06 against r²SCAN": {"on_each_member's_sign": {"agree": 2, "disagree": 0}, "on_each_pair's_order": {"agree": 1, "disagree": 0}, "mean_difference": -0.055, "mean_absolute_difference_as_percent_of_the_mean_size": 1.0, "mean_absolute_difference_in_changes_between_members_as_percent_of_their_mean_size": 3.4}, "PBEsol against r²SCAN": {"on_each_member's_sign": {"agree": 2, "disagree": 0}, "on_each_pair's_order": {"agree": 1, "disagree": 0}, "mean_difference": 0.035, "mean_absolute_difference_as_percent_of_the_mean_size": 0.8, "mean_absolute_difference_in_changes_between_members_as_percent_of_their_mean_size": 6.0}}}, {"quantity": "shift from the substrate's own line, of a surface atom that the species has changed, in eV", "methods_and_checks": ["Plane-wave PAW DFT in VASP 6.6.1, as the difference of total energies with and without a core hole, corrected on a surface for the hole's periodic images. Each functional takes the same structure, which r²SCAN+rVV10 in our DFT code relaxed, mostly from a learned potential's proposal. Each element's binding energies are tied to one measured line, so the functionals' agreement on their size shows little, and it's their changes between members that test them. The runs have a frozen core, and on our test molecules r²SCAN's 2p shifts of Al, Si, P and S were on average 6 to 7% larger than all-electron PySCF's, by up to 0.6 eV, and some metals' were off by as large a share or more. A small shift whose initial- and final-state parts nearly cancel can be off by a larger one. A member with unlike atoms of an element gives the sort that its note names. Unless the quantity names an element, that atom can be of another element from one member to the next, as the one that binds comes first. Outside metals each face has its own zero, its vacuum level, so a change of binding energy between faces includes that of their potentials, and spectra wouldn't show it as it stands. Members can differ in their site and coverage, and their own records have the known errors."], "members": [{"member": "bare monoclinic ZrO₂(-111)", "note": "3d5/2 of surface Zr bonded to 6 O, and to F of the species; its sort is unchecked against measurements", "r²SCAN": 0.22, "HSE06": 0.24, "PBEsol": 0.2}, {"member": "hydroxylated monoclinic ZrO₂(-111), with 4.5 bridging OH per nm²", "note": "3d5/2 of surface Zr bonded to 6 O, and to F of the species; its sort is unchecked against measurements", "r²SCAN": 0.25, "HSE06": 0.28, "PBEsol": 0.24}], "agreement": {"margin": 0.1, "all methods": {"on_each_member's_sign": {"agree": 2, "disagree": 0}, "on_each_pair's_order": {"agree": 0, "disagree": 0, "too_close_to_tell": 1}}, "HSE06 against r²SCAN": {"on_each_member's_sign": {"agree": 2, "disagree": 0}, "on_each_pair's_order": {"agree": 0, "disagree": 0, "too_close_to_tell": 1}, "mean_difference": 0.025, "mean_absolute_difference_as_percent_of_the_mean_size": 10.6, "mean_absolute_difference_in_changes_between_members_as_percent_of_their_mean_size": null}, "PBEsol against r²SCAN": {"on_each_member's_sign": {"agree": 2, "disagree": 0}, "on_each_pair's_order": {"agree": 0, "disagree": 0, "too_close_to_tell": 1}, "mean_difference": -0.015, "mean_absolute_difference_as_percent_of_the_mean_size": 6.4, "mean_absolute_difference_in_changes_between_members_as_percent_of_their_mean_size": null}}}]}